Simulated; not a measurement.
{"formula": "CdBeO2", "space_group": "I-42d", "property": "Raman spectrum", "method": {"name": "harmonic modes at Γ, from force constants, Born charges and Raman tensors by perturbation theory in r²SCAN, with Placzek's formula for a powder's areas at 532 nm and 300 K, off resonance", "program": "The DFT code, with our own scripts for the modes, their symmetries and their areas", "known_error": "In our tests on 40 insulators, half of 110 measured Raman lines were met within 1.4%, and nine in ten within 7%; the line of largest area was the one that is measured strongest in 8 of 10 crystals (whose spectra we took from memory), and no efficiency was set against a measured one."}, "notes": ["Strongest means of largest area. Widths aren't calculated, and a narrow line may stand taller.", "Only a few kinds of bond are examined in naming a mode's motion, so it may also stretch others.", "The remaining notes are on the crystal's structure and ground state.", "The gap of an oxide of Zn, Cd, In or tetravalent Sn in r²SCAN is often half the real one."], "caution": "Some of these results are doubtful; see the notes after them.", "structure": {"cell": {"a": 4.648, "c": 7.667}, "sites": [["Cd", "4a", 0, 0, 0], ["Be", "4b", 0, 0, 0.5], ["O", "8d", 0.3496, 0.25, 0.125]], "relaxed_in": "r²SCAN", "starting_structure": "a calculated one from the Alexandria database"}, "values": {"lines_allowed_by_symmetry": 13, "strongest_line_cm-1": 503, "strongest_line_percent_of_area": 72, "strongest_line_efficiency_1e-9_per_cm_per_sr": 410, "total_efficiency_1e-9_per_cm_per_sr": 570, "lines": [{"frequency_cm-1": 124, "symmetry": "E", "area_percent_of_strongest": 6, "kinetic_energy_and_motion": "Cd 89%"}, {"frequency_cm-1": 127, "symmetry": "B1", "area_percent_of_strongest": "<1", "kinetic_energy_and_motion": "Cd 99%"}, {"frequency_cm-1": 156, "symmetry": "B2", "area_percent_of_strongest": "<1", "kinetic_energy_and_motion": "O 58%, Cd 27%, Be 15%"}, {"frequency_cm-1": 280, "symmetry": "E", "area_percent_of_strongest": 2, "kinetic_energy_and_motion": "O 58%, Cd 26%, Be 15%"}, {"frequency_cm-1": 367, "symmetry": "E", "area_percent_of_strongest": 8, "kinetic_energy_and_motion": "O 90%"}, {"frequency_cm-1": 503, "symmetry": "A1", "area_percent_of_strongest": 100, "kinetic_energy_and_motion": "O 100%"}, {"frequency_cm-1": 521, "symmetry": "B1", "area_percent_of_strongest": 4, "kinetic_energy_and_motion": "O 99%"}, {"frequency_cm-1": 522, "symmetry": "B2", "area_percent_of_strongest": 6, "kinetic_energy_and_motion": "O 86%"}, {"frequency_cm-1": 550, "symmetry": "E", "area_percent_of_strongest": 4, "kinetic_energy_and_motion": "O 86%"}, {"frequency_cm-1": 656, "symmetry": "E", "area_percent_of_strongest": "<1", "kinetic_energy_and_motion": "Be 84%, O 16%; stretches Be–O"}, {"frequency_cm-1": 672, "symmetry": "B2", "area_percent_of_strongest": 1, "kinetic_energy_and_motion": "Be 65%, O 35%; stretches Be–O"}, {"frequency_cm-1": 681, "symmetry": "B1", "area_percent_of_strongest": 3, "kinetic_energy_and_motion": "Be 100%; stretches Be–O"}, {"frequency_cm-1": 700, "symmetry": "E", "area_percent_of_strongest": 4, "kinetic_energy_and_motion": "Be 82%, O 18%; stretches Be–O"}], "optical_modes_by_where_symmetry_allows_them": {"Raman": "A1 + 3B1", "Raman and infrared": "3B2 + 6E", "neither Raman nor infrared": "2A2"}, "mean_electronic_permittivity": 4.25}, "ground_state": {"method": "r²SCAN", "program": "dft", "energy_above_hull_meV_per_atom": 108, "magnetic_order": "none"}, "notes_on_the_results": {"notes": ["In the vibration at 503 cm⁻¹, with the largest move of an atom taken as 0.1 Å, the first-order changes of length include +0.04 Å for Be–O (1.66 Å long) and −0.07 Å for Cd–O (2.22 Å long).", "With a least direct gap of only 2.01 eV in r²SCAN, the Raman strengths are rough, and in our test a gap of 1.2 eV gave ZnO the wrong strongest line. They grow fast as a gap narrows, so any error in the gap shows in them, and a laser of 2.33 eV that is near the real gap, or above it, gives other strengths, by resonance.", "Polar modes are given at their transverse frequencies, with only the Raman area that is scattered within about 15 cm⁻¹ of those. Their longitudinal and oblique waves scatter at other frequencies, up to 857 cm⁻¹, and are left out of the lines, the total and the shares.", "A separate calculation of its harmonic spectrum, by frozen waves, found no imaginary mode at its own wavevectors."]}, "run_times": {"this_property": ["r²SCAN DFPT Γ-point phonons, permittivity and Born charges with their ground state (8 atoms, 200 k-points, further k-points of its own for the field's response): 33 s on 16 vCPUs (AMD EPYC).", "r²SCAN DFPT Raman tensors and χ⁽²⁾ with their ground state (8 atoms, 5×5×5 k-mesh, 7×7×7 k-mesh for the density and further k-points of its own for the field's response): 83 s on 16 vCPUs (AMD EPYC).", "Together these used 31 vCPU-minutes."]}}